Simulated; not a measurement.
{"formula": "NiSnO3", "space_group": "R-3", "property": "effective masses", "method": {"name": "r²SCAN+U without spin–orbit coupling or phonons, as the bare bands' conductivity masses, averaged over each edge's carriers at 300 K", "program": "The DFT code and BoltzTraP2 26.3.1"}, "notes": ["A carrier's mass is the harmonic mean over directions.", "The distance to the next band is the least at one k-point, among the states within 0.1 eV of the edge.", "The moments are held in their order, which a real crystal may have lost at 300 K. Another order, even of nearly the same energy, can halve or double a heavy mass.", "Values are capped at 50 mₑ. A heavier mass is only rough, and the interpolation's noise can make it far too light.", "These masses can depend strongly on the U, and with the same U two codes differed by a quarter in one of our tests. Real carriers in such a crystal may hop as small polarons, which are left out.", "The remaining notes are on the crystal's structure and ground state.", "In our tests on oxides of divalent Mn or Ni, the gap in r²SCAN with a U was mostly too narrow, by up to 1.8 eV.", "r²SCAN+U can choose the wrong magnetic order, or give one to a crystal that really has none."], "caution": "Some of these results are doubtful; see the notes after them.", "structure": {"cell": {"a": 5.257, "c": 13.988}, "sites": [["Ni", "6c", 0, 0, 0.147], ["Sn", "6c", 0, 0, 0.3536], ["O", "18f", 0.0026, 0.3015, 0.251]], "relaxed_in": "r²SCAN+U (U = 2.4 eV on Ni)", "starting_structure": "a calculated one from the Materials Project"}, "values": {"electron_mass_mₑ": 0.29, "electron_masses_by_direction_mₑ": {"in the ab plane": 0.28, "along c": 0.29}, "electron_density_of_states_mass_mₑ": 0.28, "effective_density_of_conduction_states_at_300_K_per_cm3": 3.7e+18, "distance_to_the_next_conduction_band_of_its_spin_eV": 1.87, "hole_mass_mₑ": 6.4, "hole_masses_by_direction_mₑ": {"in the ab plane": 4.4, "along c": "over 50"}, "hole_density_of_states_mass_mₑ": 13, "effective_density_of_valence_states_at_300_K_per_cm3": 1.2e+21, "distance_to_the_next_valence_band_of_its_spin_eV": 0.0}, "ground_state": {"method": "r²SCAN+U", "program": "dft", "energy_above_hull_meV_per_atom": 52, "magnetic_order": "antiferromagnetic"}, "notes_on_the_results": {"notes": ["Holes: 4.40 mₑ in the ab plane and 63 along c, with a harmonic mean of 6.38. Their density-of-states mass, with all bands and valleys, is 13.4 mₑ. At the edge's own wavevector, the next band of its spin lies 0.21 eV lower. Among the states within 0.1 eV of the edge, that vertical distance falls to zero.", "The magnetic cell is twice as large as the crystal's primitive cell. That folds the bands, so the next band can be the same one, brought from another wavevector.", "The remaining notes are on the crystal's structure and ground state.", "Another structure of this formula, one built by analogy with a form of PbNiO₃, in space group R3c, lies 30 meV per atom below the crystal."], "on_the_method": {"known_error": "We have no test on magnets or on bands as narrow as its holes', whose masses depend strongly on the functional and the U, and whose real carriers often hop as small polarons."}}, "run_times": {"this_property": ["r²SCAN+U single point with band energies, 7 runs (20 atoms, 196 k-points, spin-polarised): from 12 s (bands at 1 k-point) to 1.9 min (bands at 287 k-points) on 16 vCPUs (AMD EPYC), summing to 4.5 min.", "BoltzTraP2, band interpolation and Boltzmann transport (20 atoms, 10 bands, 462 irreducible k-points): 23 s on 4 vCPUs (Intel Xeon).", "Together these used 74 vCPU-minutes."]}}